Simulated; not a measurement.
{"formula": "AlPSe2S2", "space_group": "P1", "property": "refractive index and optical absorption", "method": {"name": "r²SCAN+rVV10 by independent particles, moved to HSE06's gap, without excitons, local fields, phonons or spin–orbit coupling", "program": "dft", "known_error": "In our tests on 54 crystals with direct gaps over 1.2 eV, it missed the refractive index measured below the gap by 3% on average, while Abbe numbers were about a quarter too high, and absorption near the edge was often only half the measured."}, "notes": ["The onsets share the error of HSE06's gap. In our tests on 150 semiconductors to which it gave 1 to 4 eV, HSE06 missed the measured gap by 0.3 eV on average, and was up to about 1 eV too narrow in ionic ones.", "Coordinates of k are in the reciprocal axes of the conventional cell.", "The remaining notes are on the crystal's structure and ground state.", "The gap in r²SCAN+rVV10 is typically 20 to 30% too narrow, by our tests."], "values": {"refractive_index_at_long_wavelengths": 2.39, "electronic_permittivity": 5.69, "refractive_index_at_589_nm": 2.51, "refractive_index_at_589_nm_by_polarisation": {"at 30° from c": 2.45, "at 47° from a": 2.53, "at 43° from a": 2.55}, "birefringence_at_long_wavelengths": 0.086, "birefringence_at_589_nm": 0.096, "abbe_number": 15, "onset_of_direct_absorption_at_1_per_μm_eV": 3.27, "onset_above_band_gap_eV": 0.68, "onset_of_direct_absorption_at_10_per_μm_eV": 4.08, "direct_absorption_at_589_nm_per_μm": 0, "efficiency_of_an_ideal_solar_cell_0.5_μm_thick_by_direct_absorption_percent": 2.1}, "structure": {"cell": {"a": 5.668, "b": 5.675, "c": 5.921, "alpha": 117.32, "beta": 117.57, "gamma": 90.34}, "sites": [["Al", "1a", 0, 0, 0], ["P", "1a", 0.2356, 0.759, 0.4996], ["Se", "1a", 0.3574, 0.4114, 0.2444], ["Se", "1a", 0.5937, 0.1232, 0.7558], ["S", "1a", 0.1418, 0.6549, 0.7442], ["S", "1a", 0.8985, 0.8562, 0.2539]], "relaxed_in": "r²SCAN+rVV10", "starting_structure": "a calculated one from the Open Quantum Materials Database"}, "ground_state": {"method": "r²SCAN+rVV10", "program": "dft", "energy_above_hull_meV_per_atom": 13, "magnetic_order": "none"}, "notes_on_the_results": {"notes": ["Every transition is moved up by 0.69 eV, which makes the least direct gap 3.07 eV, as in HSE06. The band gap in HSE06 is 2.59 eV, and without phonons nothing is absorbed between the two.", "The transition across r²SCAN+rVV10's least direct gap, at a point near k = (0.04, 0.06, 0.45), is weak: its Kane energy 2|p|²/m is 0.02 eV, as a mean over polarisations. The first transition at that point whose mean Kane energy is 1 eV or more lies 1.44 eV higher.", "Some polarisation reaches 1 per μm at 3.16 eV, and at 3.41 eV all of them do, a spread of 0.25 eV. The first polarisation lies at 48° from c and the last at 24° from a, 77° apart.", "Up to 10 eV, the mean ε₂, smoothed by 0.1 eV, has peaks of 10 at 5.5 eV, 8.6 at 7.1 eV, 7.3 at 8.2 eV and 6.6 at 9.1 eV.", "Sunlight (AM1.5G) offers 5.2 mA/cm² above the band gap of 2.59 eV, of which a film 500 nm thick on a mirror, with no reflection at its front, absorbs 1.0 by direct transitions. With only the radiative loss of a perfect absorber with that gap, a film's efficiency would be 2.1%. With so indirect a gap a real film also absorbs with a phonon's help, as silicon does, and could be far more efficient."]}, "run_times": {"this_property": ["HSE06 single point with band energies (6 atoms, 4×4×4 k-mesh, bands at 3 k-points): 14 s on 16 vCPUs (AMD EPYC).", "r²SCAN+rVV10 single point with independent-particle optics (6 atoms, 5×5×5 k-mesh, 54 bands, k·p interpolation between the k-points): 35 s on 4 vCPUs (AMD EPYC).", "r²SCAN+rVV10 single point with independent-particle optics (6 atoms, 5×5×5 k-mesh, 1 k-point for the optics, 11 empty bands): 32 s on 4 vCPUs (AMD EPYC).", "Together these used 8.2 vCPU-minutes."]}}